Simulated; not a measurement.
{"material": "amorphous Zr₀.₈Mg₀.₂O₁.₈ on monolayer MoS₂", "family": "amorphous insulators on monolayer channels", "design": {"channel": "MoS2", "host": "Zr", "guest": "Mg", "share": 0.2, "nitrogen": 0}, "what": "one cell of amorphous Zr₀.₈Mg₀.₂O₁.₈", "formula": "Mg7Zr28O63", "method": "Quenched from the melt with the learned potential PET-MAD, which also gave the vibrations, and relaxed with its cell in r²SCAN (our DFT code). The gap with vibrations is from one snapshot, so its difference from the gap at rest is noisy. A gap is at Γ. It passes over one filled level for every 20 anions, and up to as many empty ones that are spread over fewer than ten atoms. The optical permittivity is from r²SCAN in VASP.", "check_against_measurements": {"summary": "This method failed its check, against 20 barriers for holes by photoemission on MoS₂ and WS₂ of one or more layers. A change of insulator was 1.31 eV off (root mean square), where 0.5 was allowed and predicting no change gives 1.28. The values were 1.0 eV off, and the worst, one each of TiO₂ and ZnO, 2.5 eV. Three changes of channel on silica were 0.95 eV off, against 0.57. Six conduction edges by internal photoemission were from 0.4 eV too low to 1.4 eV too high. These figures are from before hydrogen was tethered to the anions in the melt. The channel's gap, which the barrier for electrons subtracts, is unchecked, as are the density, the permittivity and the bonds.", "properties": {}}, "caveats": ["By our own rule, a cell is partly crystallised if its cations' strongest Bragg peak is over half a perfect crystal's. Glassy ones have 0.15 to 0.4 of it, and some lie between.", "The hybrid's gaps of these glasses can miss those of real films by about 2 eV either way. Silica's is 9.9 eV against a measured 8.9 (Afanas'ev and Stesmans, 2000)."], "quench_ps": 13.8, "partly_crystallised": false, "density_g_cm3": 4.873, "optical_permittivity_zz": 4.14, "gap_ev": {"r2scan": 4.427, "hse06": 5.521, "dielectric_dependent_pbe0": 6.207, "dielectric_dependent_pbe0_with_vibrations": 5.825}, "cations": {"Mg": {"anions_around": 5.0, "median_bond_angstrom": 2.026}, "Zr": {"anions_around": 6.5, "median_bond_angstrom": 2.118}}, "largest_force_left_ev_angstrom": 0.042, "structure_from_learned_potential": {"lattice_angstrom": [[10.825, 0.0, 0.0], [0.0, 10.825, 0.0], [0.0, 0.0, 10.825]], "sites_fractional": [["O", 0.7174, 0.6431, 0.2099], ["Zr", 0.4113, 0.8721, 0.7629], ["Zr", 0.5673, 0.0063, 0.4693], ["Zr", 0.413, 0.0469, 0.989], ["O", 0.9153, 0.7821, 0.2674], ["O", 0.9005, 0.387, 0.2689], ["O", 0.6894, 0.5686, 0.7734], ["Zr", 0.1269, 0.8931, 0.544], ["Mg", 0.2582, 0.2042, 0.5169], ["Zr", 0.1284, 0.1457, 0.089], ["O", 0.8234, 0.1318, 0.2543], ["O", 0.5857, 0.66, 0.4121], ["Zr", 0.2735, 0.6107, 0.7225], ["Zr", 0.7458, 0.285, 0.3304], ["O", 0.4156, 0.3964, 0.1704], ["O", 0.3869, 0.6224, 0.5561], ["O", 0.9319, 0.5673, 0.044], ["O", 0.1468, 0.4492, 0.3445], ["Zr", 0.5866, 0.6314, 0.613], ["O", 0.5031, 0.0317, 0.8125], ["Zr", 0.2223, 0.3012, 0.8157], ["Mg", 0.5939, 0.6578, 0.8998], ["O", 0.7235, 0.3059, 0.1241], ["O", 0.4734, 0.6892, 0.762], ["O", 0.2782, 0.1958, 0.2339], ["Zr", 0.4088, 0.748, 0.3949], ["O", 0.2413, 0.817, 0.6706], ["O", 0.7559, 0.089, 0.9168], ["O", 0.3687, 0.4448, 0.7444], ["Zr", 0.9091, 0.9735, 0.2936], ["O", 0.359, 0.5738, 0.3171], ["O", 0.8562, 0.2774, 0.4802], ["Zr", 0.7622, 0.4046, 0.7251], ["O", 0.235, 0.8323, 0.3923], ["O", 0.931, 0.0257, 0.4796], ["O", 0.6186, 0.4461, 0.5888], ["Zr", 0.5361, 0.555, 0.2215], ["O", 0.0971, 0.2873, 0.5325], ["O", 0.3954, 0.1134, 0.4257], ["O", 0.532, 0.2013, 0.0165], ["O", 0.48, 0.8641, 0.5686], ["Zr", 0.9887, 0.4144, 0.4392], ["O", 0.1589, 0.4871, 0.8355], ["O", 0.4576, 0.9179, 0.3337], ["O", 0.065, 0.2238, 0.7757], ["Mg", 0.3242, 0.7706, 0.0606], ["O", 0.3732, 0.3496, 0.4702], ["O", 0.9755, 0.7912, 0.519], ["Mg", 0.2734, 0.5077, 0.4642], ["O", 0.4585, 0.8414, 0.9528], ["O", 0.2171, 0.6176, 0.099], ["Zr", 0.6618, 0.1083, 0.7513], ["O", 0.6013, 0.1556, 0.3182], ["O", 0.9185, 0.4549, 0.644], ["O", 0.0233, 0.7057, 0.782], ["O", 0.3225, 0.2169, 0.6859], ["O", 0.1408, 0.5748, 0.583], ["O", 0.8312, 0.2056, 0.716], ["Zr", 0.96, 0.6368, 0.6255], ["O", 0.8074, 0.9364, 0.1283], ["O", 0.9513, 0.2068, 0.047], ["O", 0.0288, 0.9787, 0.6995], ["O", 0.7952, 0.3856, 0.9145], ["O", 0.7587, 0.7134, 0.5836], ["Zr", 0.7771, 0.7063, 0.3773], ["Zr", 0.9782, 0.1631, 0.6014], ["Zr", 0.9068, 0.3813, 0.0814], ["Zr", 0.1121, 0.8873, 0.8497], ["O", 0.5559, 0.9991, 0.1101], ["Mg", 0.9317, 0.1392, 0.8785], ["Zr", 0.8567, 0.7494, 0.0861], ["O", 0.5986, 0.3012, 0.7909], ["Zr", 0.4733, 0.3261, 0.6353], ["O", 0.5958, 0.4004, 0.3274], ["Zr", 0.2392, 0.4582, 0.1873], ["O", 0.2796, 0.9708, 0.854], ["Mg", 0.5825, 0.828, 0.0951], ["O", 0.6932, 0.9783, 0.6318], ["O", 0.0637, 0.03, 0.9561], ["Zr", 0.092, 0.6144, 0.9567], ["O", 0.4622, 0.7272, 0.1861], ["O", 0.8979, 0.5745, 0.4375], ["O", 0.0232, 0.7905, 0.9995], ["O", 0.5592, 0.5286, 0.027], ["O", 0.081, 0.0319, 0.2371], ["O", 0.2912, 0.9679, 0.1168], ["Zr", 0.6126, 0.359, 0.9771], ["O", 0.709, 0.7598, 0.9851], ["O", 0.7313, 0.8987, 0.397], ["O", 0.1087, 0.3722, 0.083], ["Zr", 0.7082, 0.0971, 0.0972], ["Zr", 0.4475, 0.2651, 0.3131], ["Mg", 0.8284, 0.8939, 0.5634], ["O", 0.1741, 0.0538, 0.4781], ["O", 0.2432, 0.7237, 0.8852], ["O", 0.5718, 0.1721, 0.5816], ["O", 0.2729, 0.1993, 0.9656], ["Zr", 0.2804, 0.0083, 0.3101]]}, "structure_after_r2scan": {"lattice_angstrom": [[10.494, 0.237, 0.013], [0.237, 11.221, -0.048], [0.013, -0.048, 10.806]], "sites_fractional": [["O", 0.7266, 0.639, 0.2172], ["Zr", 0.4067, 0.8766, 0.7654], ["Zr", 0.5633, 0.0045, 0.4826], ["Zr", 0.4054, 0.049, 0.9874], ["O", 0.9169, 0.782, 0.2685], ["O", 0.9081, 0.3819, 0.2623], ["O", 0.6924, 0.5519, 0.7703], ["Zr", 0.1188, 0.8894, 0.5432], ["Mg", 0.2678, 0.2021, 0.5421], ["Zr", 0.1222, 0.1015, 0.093], ["O", 0.8317, 0.1275, 0.2431], ["O", 0.5905, 0.6621, 0.4163], ["Zr", 0.2751, 0.6219, 0.7152], ["Zr", 0.7499, 0.2855, 0.3189], ["O", 0.4052, 0.3933, 0.1647], ["O", 0.3843, 0.6456, 0.543], ["O", 0.9208, 0.5705, 0.0326], ["O", 0.154, 0.448, 0.3415], ["Zr", 0.5805, 0.6113, 0.614], ["O", 0.4913, 0.038, 0.8133], ["Zr", 0.1948, 0.2995, 0.8445], ["Mg", 0.6015, 0.6463, 0.8976], ["O", 0.7332, 0.3021, 0.1176], ["O", 0.4856, 0.7058, 0.7593], ["O", 0.2774, 0.1791, 0.2323], ["Zr", 0.4108, 0.7512, 0.3854], ["O", 0.2315, 0.8148, 0.6739], ["O", 0.7528, 0.1025, 0.9266], ["O", 0.423, 0.4936, 0.7055], ["Zr", 0.8947, 0.9639, 0.299], ["O", 0.3647, 0.5789, 0.3108], ["O", 0.8615, 0.2715, 0.4725], ["Zr", 0.7725, 0.392, 0.7194], ["O", 0.2323, 0.8401, 0.392], ["O", 0.9345, 0.0142, 0.4808], ["O", 0.6383, 0.4319, 0.5775], ["Zr", 0.5491, 0.5576, 0.2189], ["O", 0.1013, 0.2811, 0.5257], ["O", 0.3951, 0.1177, 0.4298], ["O", 0.526, 0.2033, 0.0184], ["O", 0.4635, 0.8913, 0.5767], ["Zr", 0.9941, 0.4079, 0.4362], ["O", 0.1904, 0.4876, 0.8255], ["O", 0.4593, 0.9194, 0.3368], ["O", 0.0641, 0.2095, 0.7661], ["Mg", 0.3199, 0.7806, 0.0595], ["O", 0.3761, 0.3482, 0.4698], ["O", 0.971, 0.7806, 0.5181], ["Mg", 0.2833, 0.512, 0.4606], ["O", 0.4533, 0.8556, 0.9554], ["O", 0.2153, 0.6399, 0.1035], ["Zr", 0.6566, 0.1099, 0.7566], ["O", 0.6005, 0.1663, 0.2987], ["O", 0.9288, 0.4491, 0.6391], ["O", 0.0276, 0.6898, 0.7803], ["O", 0.3206, 0.2614, 0.7112], ["O", 0.1462, 0.5729, 0.5787], ["O", 0.8293, 0.1976, 0.7094], ["Zr", 0.9552, 0.6285, 0.6242], ["O", 0.778, 0.9267, 0.139], ["O", 0.9975, 0.2334, 0.0286], ["O", 0.0018, 0.9545, 0.7021], ["O", 0.8045, 0.3751, 0.9096], ["O", 0.7581, 0.7027, 0.5911], ["Zr", 0.7846, 0.7078, 0.388], ["Zr", 0.9833, 0.1573, 0.5882], ["Zr", 0.9139, 0.3907, 0.0722], ["Zr", 0.0981, 0.8739, 0.8488], ["O", 0.5372, 0.0053, 0.1169], ["Mg", 0.9288, 0.1447, 0.8789], ["Zr", 0.853, 0.7421, 0.0893], ["O", 0.5997, 0.3016, 0.7914], ["Zr", 0.4817, 0.3355, 0.634], ["O", 0.5974, 0.4032, 0.3175], ["Zr", 0.2397, 0.4831, 0.1841], ["O", 0.2605, 0.9671, 0.8556], ["Mg", 0.5818, 0.8399, 0.0956], ["O", 0.6897, 0.9758, 0.6455], ["O", 0.0331, 0.0126, 0.9626], ["Zr", 0.0988, 0.6065, 0.9553], ["O", 0.468, 0.7307, 0.1856], ["O", 0.9043, 0.5694, 0.435], ["O", 0.0165, 0.781, 0.9975], ["O", 0.5667, 0.5215, 0.0286], ["O", 0.0769, 0.0205, 0.2567], ["O", 0.2771, 0.9655, 0.1176], ["Zr", 0.6134, 0.351, 0.9773], ["O", 0.703, 0.7538, 0.9853], ["O", 0.7322, 0.8978, 0.4104], ["O", 0.1171, 0.4295, 0.0469], ["Zr", 0.6926, 0.0971, 0.1064], ["Zr", 0.4353, 0.2647, 0.3041], ["Mg", 0.836, 0.8934, 0.5855], ["O", 0.1741, 0.0552, 0.5148], ["O", 0.2453, 0.722, 0.8854], ["O", 0.5701, 0.1699, 0.5865], ["O", 0.2574, 0.1842, 0.9761], ["Zr", 0.2821, 0.0119, 0.3204]]}, "run_times": ["r²SCAN and HSE06 on the channel in our DFT code, 2 runs (3 to 12 atoms): 8 to 30 s each on 16 vCPUs (AMD EPYC, Intel Xeon).", "melt, quench and vibrations of the glass with PET-MAD, 6 runs (98 atoms): 1,348 to 2,539 s each on 4 vCPUs (AMD EPYC).", "r²SCAN relaxation of the glass in our DFT code, 6 runs (98 atoms): 128 to 372 s each on 16 vCPUs (AMD EPYC, Intel Xeon).", "levels of the glass in our DFT code, once with HSE06 and twice with dielectric-dependent PBE0, 6 runs (98 atoms): 221 to 658 s each on 16 vCPUs (AMD EPYC, Intel Xeon).", "melt and quench of the film with PET-MAD, 16 runs (124 atoms): 1,217 to 3,455 s each on 4 vCPUs (AMD EPYC, Intel Xeon).", "relaxation of the sheet on the film with PET-MAD and D3, 16 runs (160 atoms): 345 to 771 s each on 4 vCPUs (AMD EPYC, Intel Xeon).", "r²SCAN+rVV10 relaxation of the stack in our DFT code, 16 runs (160 atoms): 58 to 186 s each on 16 vCPUs (AMD EPYC, Intel Xeon)."]}